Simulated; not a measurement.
{"formula": "Y3RhIn2Al3", "space_group": "P-62m", "property": "optical response and colour of a metal", "method": {"name": "r²SCAN", "program": "dft", "known_error": "In our tests on 21 metals, its reflectance near 633 nm missed the measured one by 4 percentage points in the median, but by 19 to 28 in copper, TiN and AuAl₂, and in an earlier test by 38 in VN."}, "notes": ["The spectrum is that of independent particles, without local fields or spin–orbit coupling. The free electrons' damping isn't calculated, but taken as 0.1 eV. The transitions between bands are smeared by 0.1 eV, and their lifetimes, which would smooth peaks and dips, are left out.", "A reflectance is a flat surface's at normal incidence, and the colour is that of its mirror reflection in daylight. They and ε are means over polarisations. The film is free-standing and has that mean ε, and the sunlight is AM1.5G. The sphere is far smaller than the wavelength, and a value for a range is a mean over photon energy. The dip is the lowest clear local minimum from 390 to 750 nm, and its place is only rough.", "The lowest plasmon is taken as the first energy at which ε₁ rises through zero with an ε₂ under 2, or under 5 if that zero is sharp. The strongest peak of energy loss can lie far higher. Over 8 eV ε₁ often grazes zero, so the plasmon can be many eV wide, and another zero could have counted. Its energy hasn't been tested against measurement."], "structure": {"cell": {"a": 7.158, "c": 4.423}, "sites": [["Y", "3f", 0.3998, 0, 0], ["Rh", "1a", 0, 0, 0], ["In", "2d", "1/3", "2/3", 0.5], ["Al", "3g", 0.779, 0, 0.5]], "relaxed_in": "r²SCAN", "starting_structure": "a calculated one from the Alexandria database"}, "values": {"unscreened_plasma_energy_of_free_electrons_eV": 3.1, "least_unscreened_plasma_energy_over_polarisations_eV": 2.9, "polarisation_of_plasmon_and_onset": "none, as they are those of the mean ε", "lowest_plasmon_eV": 13.57, "interband_onset_eV": null, "reflectance_percent": {"450 nm": 45, "550 nm": 47, "633 nm": 54, "650 nm": 53}, "permittivity_at_633_nm": {"ε1": 2.0, "ε2": 22}, "dip_in_reflectance": {"wavelength_nm": 470, "reflectance_percent": 44}, "interband_ε2": {"0.5 eV": 40, "0.75 eV": 34, "1 eV": 25, "1.25 eV": 19, "1.5 eV": 18, "2 eV": 21, "3 eV": 15, "5 eV": 8.7}, "colour_CIELAB": {"L*": 76, "a*": 3, "b*": 5, "C*": 6}, "sunlight_absorbed_by_an_opaque_piece_percent": 48, "daylight_through_a_10_nm_film_percent": 27, "width_of_hyperbolic_range_eV": 0.0, "absorption_of_a_small_sphere_in_water_um2_per_um3": {"400 to 700 nm": 14, "700 to 1350 nm": 5.8}, "mean_interband_ε2_from_800_to_2500_nm": 26}, "ground_state": {"method": "r²SCAN", "program": "dft", "energy_above_hull_meV_per_atom": 15, "magnetic_order": "none"}, "notes_on_the_results": {"notes": ["The free electrons' plasma energy is 3.10 eV (3.2 across c and 2.9 along c). The mean ε₁ first rises through zero at 1.05 eV, but with an ε₂ of 24 that is too damped to count as a plasmon. The lowest zero that is sharp, or has little loss, is the plasmon at 13.57 eV.", "Up to 8 eV, the mean ε₂ of the transitions between bands has a local peak of 22 at 1.8 eV. It is already over 1 at 0.3 eV, the lowest energy that is looked at, so no onset is given. A clear window, in which it stays under 1 just above the plasmon, is looked for only where the plasmon lies under 5 eV.", "At 633 nm, depending on the polarisation, it reflects 55% across c and 51% along c, a contrast of 4 points.", "The absorption of a small sphere of it in water has no strong, clear peak between 0.5 and 5 eV, but rises to 62 μm² per μm³ by 5 eV. The sphere's plasmon needs ε₁ near −3.5 and a small ε₂.", "From 3.35 eV to 4.05 eV, ε₁ is negative for one polarisation and positive for another, and that is the widest of several such stretches. But to count as hyperbolic it has to be larger in size than ε₂ in both, and no such range is 0.05 eV wide. Within that stretch it comes nearest at 3.88 eV, where ε is −3.3 + 13i across c and 2.4 + 13i along c."]}, "run_times": {"this_property": ["r²SCAN single point with independent-particle optics (9 atoms, 360 k-points, 119 bands, k·p interpolation between the k-points): 66 s on 4 vCPUs (AMD EPYC)."]}}